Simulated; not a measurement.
{"formula": "Zr7In3N2", "space_group": "Cmmm", "property": "electric field gradients and quadrupole couplings", "method": {"name": "r²SCAN", "program": "dft", "known_error": "In our tests on 74 crystals, 83 quadrupole couplings of various elements lay typically 10% from the measured ones, and within 25% four times in five, though small ones can be far off."}, "notes": ["The gradients are for atoms at rest. Vzz is the tensor's principal value of largest size. A coupling is the size of eQVzz/h, for the isotope's tabulated quadrupole moment Q (Stone, IAEA, INDC(NDS)-0833, 2021). A site's number counts its element's sites in the structure's order.", "Spin–orbit coupling is left out, which can move the gradients at and beside In. In our tests it moved some heavy elements' by next to nothing, and Bi's in Bi₂Se₃ by over half."], "caution": "Some of these results are doubtful; see the notes after them.", "structure": {"cell": {"a": 4.428, "b": 23.437, "c": 4.411}, "sites": [["Zr", "2a", 0, 0, 0], ["Zr", "4i", 0, 0.1994, 0], ["Zr", "4i", 0, 0.3997, 0], ["Zr", "4j", 0, 0.0987, 0.5], ["In", "2c", 0.5, 0, 0.5], ["In", "4j", 0, 0.3026, 0.5], ["N", "4i", 0, 0.1, 0]], "relaxed_in": "r²SCAN", "starting_structure": "a calculated one from the Alexandria database"}, "values": {"sites": {"Zr1": {"Vzz_1e21_V_per_m2": -9.47, "asymmetry": 0.05, "isotope": "91Zr", "quadrupole_coupling_size_MHz": 40.3, "highest_NQR_line_MHz": 12.1}, "Zr2": {"Vzz_1e21_V_per_m2": -7.59, "asymmetry": 0.44, "isotope": "91Zr", "quadrupole_coupling_size_MHz": 32.3, "highest_NQR_line_MHz": 9.36}, "Zr3": {"Vzz_1e21_V_per_m2": -17.6, "asymmetry": 0.25, "isotope": "91Zr", "quadrupole_coupling_size_MHz": 74.8, "highest_NQR_line_MHz": 22.2}, "Zr4": {"Vzz_1e21_V_per_m2": -17.1, "asymmetry": 0.4, "isotope": "91Zr", "quadrupole_coupling_size_MHz": 72.9, "highest_NQR_line_MHz": 21.2}, "In1": {"Vzz_1e21_V_per_m2": 2.11, "asymmetry": 0.5, "Vzz_axis": "along b", "isotope": "115In", "quadrupole_coupling_size_MHz": 39.4, "highest_NQR_line_MHz": 6.43}, "In2": {"Vzz_1e21_V_per_m2": 6.43, "asymmetry": 0.93, "Vzz_axis": "along b", "isotope": "115In", "quadrupole_coupling_size_MHz": 120, "highest_NQR_line_MHz": 18.5}, "N": {"Vzz_1e21_V_per_m2": 2.26, "asymmetry": 0.17, "isotope": "14N", "quadrupole_coupling_size_MHz": 1.12, "highest_NQR_line_MHz": 0.885}}}, "ground_state": {"method": "r²SCAN", "program": "dft", "energy_above_hull_meV_per_atom": 72, "magnetic_order": "none"}, "notes_on_the_results": {"notes": ["By Löwdin's projections, In1's p orbital along the axis of Vzz holds 0.87 electrons, and the two across it 0.89 each on average; In2's p orbital along the axis of Vzz holds 0.78 electrons, and the two across it 0.87 each on average. These counts move charge from anions to cations, so they compare only between sites with like neighbours, and to about 0.03 electron. In our tests an imbalance of under 0.2 electron followed the gradient poorly.", "At Zr1, Zr2, Zr3, Zr4 and N, a coarser mesh of k-points may change the gradient by up to a quarter, or by 0.04 × 10²¹ V/m² where it is small.", "Where the asymmetry is near 1, Vzz's sign and axis say little."]}, "run_times": {"this_property": ["r²SCAN single point with electric field gradients, 2 runs (12 atoms): 9 s (495 k-points) and 16 s (800 k-points) on 16 vCPUs (AMD EPYC).", "r²SCAN single point (12 atoms, 495 k-points): 15 s on 16 vCPUs (AMD EPYC).", "Together these used 11 vCPU-minutes."]}}